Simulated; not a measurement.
{"formula": "Th2(BO4)(PO4)", "space_group": "P2_1/c", "property": "Bader charges", "method": {"name": "r²SCAN, with Bader's analysis of the density", "program": "our DFT code", "known_error": "In our tests on over 100 crystals, our DFT code's and VASP's mean charges of an element differed by 0.01 e in the median, and by about 0.3 e at most, in perchlorates, where our DFT code's match a calculation with all the electrons."}, "notes": ["Sites are numbered by element in the order of the structure's list, and are given only where an element's atoms differ by 0.05 e or more.", "A Bader charge is not an oxidation state: in a salt it's usually smaller, and in an alloy it also counts how the atoms share the space.", "Our own script averages the atoms' charges, and gives any maximum of the density on a bond between two like atoms of a non-metal or metalloid to those atoms.", "The values leave out spin–orbit coupling.", "The remaining notes are on the crystal's structure and ground state.", "The gap in r²SCAN is typically 20 to 30% too narrow, by our tests."], "values": {"mean_charges_e": {"Th": 2.9, "B": 2.43, "P": 3.88, "O": -1.51}, "charges_of_unlike_sites_e": {"O1": -1.48, "O2": -1.48, "O3": -1.49, "O4": -1.47, "O5": -1.55, "O6": -1.54, "O7": -1.54, "O8": -1.56}, "mean_basin_volumes_Å3": {"Th": 17.0, "B": 1.1, "P": 2.6, "O": 12.3}}, "structure": {"cell": {"a": 8.522, "b": 7.947, "c": 8.269, "beta": 103.49}, "sites": [["Th", "4e", 0.186, 0.1943, 0.0453], ["Th", "4e", 0.2393, 0.6835, 0.9231], ["B", "4e", 0.0317, 0.5586, 0.2165], ["P", "4e", 0.4559, 0.0452, 0.7829], ["O", "4e", 0.0553, 0.1065, 0.6511], ["O", "4e", 0.089, 0.5627, 0.4005], ["O", "4e", 0.1101, 0.6999, 0.1511], ["O", "4e", 0.144, 0.0877, 0.3222], ["O", "4e", 0.3591, 0.5754, 0.6754], ["O", "4e", 0.366, 0.19, 0.844], ["O", "4e", 0.3878, 0.0457, 0.5924], ["O", "4e", 0.4304, 0.6253, 0.3563]], "relaxed_in": "r²SCAN", "starting_structure": "a measured one from the Crystallography Open Database"}, "ground_state": {"method": "r²SCAN", "program": "our DFT code", "energy_above_hull_meV_per_atom": 0, "magnetic_order": "none"}, "run_times": {"this_property": ["Our DFT code, r²SCAN single point with Bader charges (48 atoms, 80 k-points): 30 s on 16 vCPUs (AMD EPYC)."]}}